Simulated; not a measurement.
{"material": "amorphous Al₀.₉Er₀.₁O₁.₅ on GaN", "family": "amorphous insulators on GaN and silicon carbide", "design": {"channel": "GaN", "host": "Al", "guest": "Er", "share": 0.1, "nitrogen": 0}, "what": "one periodic stack of amorphous Al₀.₉Er₀.₁O₁.₅ and GaN(0001), with two interfaces", "formula": "Al45Er5Ga120H18N120O84", "method": "Quenched from the melt with the learned potential PET-MAD, and partly relaxed in r²SCAN (our DFT code) with the channel's inner planes held. The barriers use this stack's line-up, HSE06 edges for the channel, and dielectric-dependent PBE0 edges for the vibrating glass. The channel is two mirrored halves, whose backs are capped with hydrogen and face each other across a gap.", "check_against_measurements": {"summary": "Barriers for holes were compared with 18 photoemission values from three groups, mostly of simple oxides on GaN. A change of insulator within one group's values was 0.63 eV off, against 1.03 eV for predicting no change, but among the metal oxides alone it was hardly better than predicting no change. Barriers for electrons failed the same check (1.6 eV off, no better than no change), and oxynitrides, the interface's own dipole and the other properties are unchecked.", "properties": {"barrier for holes": {"bar": "missed, with an error in a change of 0.63 eV, where 0.5 was allowed and predicting no change gives 1.03", "least_change_taken_as_resolved": "0.65 eV"}}, "failed": {"barrier for electrons": "an error in a change of 1.63 eV, against a bar of 0.50 and 1.60 for predicting no change"}}, "known_limit": "Against 12 measured cases on GaN and SiC, ten of this method's conduction edges were within about 0.8 eV, as often high as low. MgO's was about 3 eV too low, and that of an oxide of Al and Ti 1.5 eV too high. So a change in the barrier for electrons between insulators was no better than predicting none. Where our DFT code holds a lanthanide's 4f shell in the core, it uses pslibrary's PAW files with an added f projector. That projector was set by agreement with VASP, so a repeat in VASP isn't wholly independent.", "caveats": ["The learned potential treated Er as Y. DFT has Er with its 4f shell in the core, so the edges leave out any 4f levels.", "By our own rule, a cell is partly crystallised if its cations' strongest Bragg peak is over half a perfect crystal's. Glassy ones have 0.15 to 0.4 of it, and some lie between.", "The hybrid's gaps of these glasses can miss those of real films by about 2 eV either way. Silica's is 9.9 eV against a measured 8.9 (Afanas'ev and Stesmans, 2000), and MgO's barriers on GaN are 2.3 eV for holes and 0.1 for electrons, against a measured 1.2 and 2.8 (Supardan and colleagues, 2019)."], "against_photoemission": "This very pair wasn't compared. In the check's Al₂O₃ on GaN, the insulator's conduction edge over the channel's valence edge is 0.13 eV above the median of 3 series of measurements (whose values span 0.8 eV), and the barrier for holes is within 0.1 eV of the median of 2 series of measurements (whose values span 0.8 eV). This design may miss by another amount.", "quench_ps": 13.8, "partly_crystallised": false, "strongest_bragg_peak_of_the_cations": 0.227, "barriers_ev": {"electrons": 2.979, "holes": 1.015}, "r2scan_gap_at_one_k_point_ev": 1.461, "largest_force_left_ev_angstrom": 0.113, "structure_from_learned_potential": {"lattice_angstrom": [[9.567, 5.524, 0.0], [-9.567, 5.524, 0.0], [0.0, 0.0, 45.818]], "sites_fractional": [["Ga", 0.0083, 0.5073, 0.6137], ["Ga", 0.1751, 0.83, 0.613], ["Ga", 0.9975, 0.9982, 0.6163], ["Ga", 0.1766, 0.3328, 0.6128], ["Ga", 0.3467, 0.6708, 0.6091], ["Ga", 0.3326, 0.1617, 0.612], ["Ga", 0.5028, 0.4949, 0.609], ["Ga", 0.6721, 0.8336, 0.6075], ["Ga", 0.5054, 0.0023, 0.6112], ["Ga", 0.6714, 0.3304, 0.6143], ["Ga", 0.8351, 0.6658, 0.6105], ["Ga", 0.8403, 0.1677, 0.6121], ["N", 0.1742, 0.6665, 0.5977], ["N", 0.3365, 0.9987, 0.5984], ["N", 0.1659, 0.1612, 0.5991], ["N", 0.3384, 0.4989, 0.5972], ["N", 0.508, 0.8406, 0.5961], ["N", 0.5031, 0.3261, 0.5985], ["N", 0.6697, 0.6623, 0.5961], ["N", 0.8391, 0.0023, 0.5974], ["N", 0.6728, 0.168, 0.5984], ["N", 0.8372, 0.4981, 0.5994], ["N", 0.0065, 0.8339, 0.6007], ["N", 0.0092, 0.3387, 0.6006], ["Ga", 0.1669, 0.6667, 0.5554], ["Ga", 0.3336, 0.9997, 0.5556], ["Ga", 0.1658, 0.1652, 0.5562], ["Ga", 0.3334, 0.4994, 0.5549], ["Ga", 0.5008, 0.8349, 0.5543], ["Ga", 0.5006, 0.3314, 0.5556], ["Ga", 0.667, 0.6657, 0.5542], ["Ga", 0.8352, 0.0013, 0.5553], ["Ga", 0.6675, 0.167, 0.5558], ["Ga", 0.8336, 0.499, 0.5561], ["Ga", 0.0015, 0.8347, 0.5566], ["Ga", 0.0017, 0.3347, 0.5565], ["N", 0.0, 0.5, 0.5417], ["N", 0.1667, 0.8333, 0.5417], ["N", 0.0, 0.0, 0.5417], ["N", 0.1667, 0.3333, 0.5417], ["N", 0.3333, 0.6667, 0.5417], ["N", 0.3333, 0.1667, 0.5417], ["N", 0.5, 0.5, 0.5417], ["N", 0.6667, 0.8333, 0.5417], ["N", 0.5, 0.0, 0.5417], ["N", 0.6667, 0.3333, 0.5417], ["N", 0.8333, 0.6667, 0.5417], ["N", 0.8333, 0.1667, 0.5417], ["Ga", 0.0, 0.5, 0.499], ["Ga", 0.1667, 0.8333, 0.499], ["Ga", 0.0, 0.0, 0.499], ["Ga", 0.1667, 0.3333, 0.499], ["Ga", 0.3333, 0.6667, 0.499], ["Ga", 0.3333, 0.1667, 0.499], ["Ga", 0.5, 0.5, 0.499], ["Ga", 0.6667, 0.8333, 0.499], ["Ga", 0.5, 0.0, 0.499], ["Ga", 0.6667, 0.3333, 0.499], ["Ga", 0.8333, 0.6667, 0.499], ["Ga", 0.8333, 0.1667, 0.499], ["N", 0.1667, 0.6667, 0.485], ["N", 0.3333, 1.0, 0.485], ["N", 0.1667, 0.1667, 0.485], ["N", 0.3333, 0.5, 0.485], ["N", 0.5, 0.8333, 0.485], ["N", 0.5, 0.3333, 0.485], ["N", 0.6667, 0.6667, 0.485], ["N", 0.8333, 1.0, 0.485], ["N", 0.6667, 0.1667, 0.485], ["N", 0.8333, 0.5, 0.485], ["N", 0.0, 0.8333, 0.485], ["N", 1.0, 0.3333, 0.485], ["Ga", 0.1667, 0.6667, 0.4423], ["Ga", 0.3333, 1.0, 0.4423], ["Ga", 0.1667, 0.1667, 0.4423], ["Ga", 0.3333, 0.5, 0.4423], ["Ga", 0.5, 0.8333, 0.4423], ["Ga", 0.5, 0.3333, 0.4423], ["Ga", 0.6667, 0.6667, 0.4423], ["Ga", 0.8333, 1.0, 0.4423], ["Ga", 0.6667, 0.1667, 0.4423], ["Ga", 0.8333, 0.5, 0.4423], ["Ga", 0.0, 0.8333, 0.4423], ["Ga", 1.0, 0.3333, 0.4423], ["N", 0.0, 0.5, 0.4283], ["N", 0.1667, 0.8333, 0.4283], ["N", 0.0, 0.0, 0.4283], ["N", 0.1667, 0.3333, 0.4283], ["N", 0.3333, 0.6667, 0.4283], ["N", 0.3333, 0.1667, 0.4283], ["N", 0.5, 0.5, 0.4283], ["N", 0.6667, 0.8333, 0.4283], ["N", 0.5, 0.0, 0.4283], ["N", 0.6667, 0.3333, 0.4283], ["N", 0.8333, 0.6667, 0.4283], ["N", 0.8333, 0.1667, 0.4283], ["Ga", 0.0, 0.5, 0.3856], ["Ga", 0.1667, 0.8333, 0.3856], ["Ga", 0.0, 0.0, 0.3856], ["Ga", 0.1667, 0.3333, 0.3856], ["Ga", 0.3333, 0.6667, 0.3856], ["Ga", 0.3333, 0.1667, 0.3856], ["Ga", 0.5, 0.5, 0.3856], ["Ga", 0.6667, 0.8333, 0.3856], ["Ga", 0.5, 0.0, 0.3856], ["Ga", 0.6667, 0.3333, 0.3856], ["Ga", 0.8333, 0.6667, 0.3856], ["Ga", 0.8333, 0.1667, 0.3856], ["N", 0.1667, 0.6667, 0.3717], ["N", 0.3333, 1.0, 0.3717], ["N", 0.1667, 0.1667, 0.3717], ["N", 0.3333, 0.5, 0.3717], ["N", 0.5, 0.8333, 0.3717], ["N", 0.5, 0.3333, 0.3717], ["N", 0.6667, 0.6667, 0.3717], ["N", 0.8333, 1.0, 0.3717], ["N", 0.6667, 0.1667, 0.3717], ["N", 0.8333, 0.5, 0.3717], ["N", 0.0, 0.8333, 0.3717], ["N", 1.0, 0.3333, 0.3717], ["H", 0.3333, 1.0, 0.3494], ["H", 0.1667, 0.1667, 0.3494], ["H", 0.3333, 0.5, 0.3494], ["H", 0.5, 0.8333, 0.3494], ["H", 0.6667, 0.6667, 0.3494], ["H", 0.6667, 0.1667, 0.3494], ["H", 0.8333, 0.5, 0.3494], ["H", 0.0, 0.8333, 0.3494], ["H", 1.0, 0.3333, 0.3494], ["Ga", 0.0013, 0.5025, 0.0036], ["Ga", 0.1671, 0.8375, 0.0004], ["Ga", 0.9995, 0.9993, 0.9996], ["Ga", 0.1644, 0.3306, 0.0009], ["Ga", 0.3349, 0.6749, 0.9965], ["Ga", 0.3333, 0.1684, 0.003], ["Ga", 0.5033, 0.4981, 0.9971], ["Ga", 0.6618, 0.8393, 0.996], ["Ga", 0.4965, 0.0038, 0.0034], ["Ga", 0.6656, 0.329, 0.0017], ["Ga", 0.8393, 0.6676, 0.9989], ["Ga", 0.838, 0.1697, 0.0016], ["N", 0.1707, 0.6717, 0.0139], ["N", 0.3303, 0.0017, 0.0163], ["N", 0.1648, 0.1658, 0.0152], ["N", 0.3361, 0.5042, 0.0104], ["N", 0.4988, 0.8347, 0.0136], ["N", 0.502, 0.3357, 0.0147], ["N", 0.6687, 0.6716, 0.0104], ["N", 0.8311, 0.9981, 0.0127], ["N", 0.6692, 0.166, 0.0154], ["N", 0.8301, 0.4991, 0.0145], ["N", 0.9989, 0.8334, 0.0145], ["N", 0.0027, 0.3358, 0.0159], ["Ga", 0.1688, 0.6684, 0.0566], ["Ga", 0.3324, 0.9999, 0.0579], ["Ga", 0.1659, 0.1661, 0.0572], ["Ga", 0.3343, 0.5013, 0.0552], ["Ga", 0.5001, 0.8325, 0.0563], ["Ga", 0.5004, 0.3343, 0.0571], ["Ga", 0.6672, 0.6679, 0.0549], ["Ga", 0.8326, 0.9988, 0.056], ["Ga", 0.6673, 0.1668, 0.0575], ["Ga", 0.8326, 0.5004, 0.0571], ["Ga", 1.0, 0.8334, 0.0567], ["Ga", 0.0005, 0.3332, 0.0577], ["N", 0.0, 0.5, 0.0707], ["N", 0.1667, 0.8333, 0.0707], ["N", 0.0, 0.0, 0.0707], ["N", 0.1667, 0.3333, 0.0707], ["N", 0.3333, 0.6667, 0.0707], ["N", 0.3333, 0.1667, 0.0707], ["N", 0.5, 0.5, 0.0707], ["N", 0.6667, 0.8333, 0.0707], ["N", 0.5, 0.0, 0.0707], ["N", 0.6667, 0.3333, 0.0707], ["N", 0.8333, 0.6667, 0.0707], ["N", 0.8333, 0.1667, 0.0707], ["Ga", 0.0, 0.5, 0.1134], ["Ga", 0.1667, 0.8333, 0.1134], ["Ga", 0.0, 0.0, 0.1134], ["Ga", 0.1667, 0.3333, 0.1134], ["Ga", 0.3333, 0.6667, 0.1134], ["Ga", 0.3333, 0.1667, 0.1134], ["Ga", 0.5, 0.5, 0.1134], ["Ga", 0.6667, 0.8333, 0.1134], ["Ga", 0.5, 0.0, 0.1134], ["Ga", 0.6667, 0.3333, 0.1134], ["Ga", 0.8333, 0.6667, 0.1134], ["Ga", 0.8333, 0.1667, 0.1134], ["N", 0.1667, 0.6667, 0.1273], ["N", 0.3333, 1.0, 0.1273], ["N", 0.1667, 0.1667, 0.1273], ["N", 0.3333, 0.5, 0.1273], ["N", 0.5, 0.8333, 0.1273], ["N", 0.5, 0.3333, 0.1273], ["N", 0.6667, 0.6667, 0.1273], ["N", 0.8333, 1.0, 0.1273], ["N", 0.6667, 0.1667, 0.1273], ["N", 0.8333, 0.5, 0.1273], ["N", 0.0, 0.8333, 0.1273], ["N", 1.0, 0.3333, 0.1273], ["Ga", 0.1667, 0.6667, 0.1701], ["Ga", 0.3333, 1.0, 0.1701], ["Ga", 0.1667, 0.1667, 0.1701], ["Ga", 0.3333, 0.5, 0.1701], ["Ga", 0.5, 0.8333, 0.1701], ["Ga", 0.5, 0.3333, 0.1701], ["Ga", 0.6667, 0.6667, 0.1701], ["Ga", 0.8333, 1.0, 0.1701], ["Ga", 0.6667, 0.1667, 0.1701], ["Ga", 0.8333, 0.5, 0.1701], ["Ga", 0.0, 0.8333, 0.1701], ["Ga", 1.0, 0.3333, 0.1701], ["N", 0.0, 0.5, 0.184], ["N", 0.1667, 0.8333, 0.184], ["N", 0.0, 0.0, 0.184], ["N", 0.1667, 0.3333, 0.184], ["N", 0.3333, 0.6667, 0.184], ["N", 0.3333, 0.1667, 0.184], ["N", 0.5, 0.5, 0.184], ["N", 0.6667, 0.8333, 0.184], ["N", 0.5, 0.0, 0.184], ["N", 0.6667, 0.3333, 0.184], ["N", 0.8333, 0.6667, 0.184], ["N", 0.8333, 0.1667, 0.184], ["Ga", 0.0, 0.5, 0.2267], ["Ga", 0.1667, 0.8333, 0.2267], ["Ga", 0.0, 0.0, 0.2267], ["Ga", 0.1667, 0.3333, 0.2267], ["Ga", 0.3333, 0.6667, 0.2267], ["Ga", 0.3333, 0.1667, 0.2267], ["Ga", 0.5, 0.5, 0.2267], ["Ga", 0.6667, 0.8333, 0.2267], ["Ga", 0.5, 0.0, 0.2267], ["Ga", 0.6667, 0.3333, 0.2267], ["Ga", 0.8333, 0.6667, 0.2267], ["Ga", 0.8333, 0.1667, 0.2267], ["N", 0.1667, 0.6667, 0.2407], ["N", 0.3333, 1.0, 0.2407], ["N", 0.1667, 0.1667, 0.2407], ["N", 0.3333, 0.5, 0.2407], ["N", 0.5, 0.8333, 0.2407], ["N", 0.5, 0.3333, 0.2407], ["N", 0.6667, 0.6667, 0.2407], ["N", 0.8333, 1.0, 0.2407], ["N", 0.6667, 0.1667, 0.2407], ["N", 0.8333, 0.5, 0.2407], ["N", 0.0, 0.8333, 0.2407], ["N", 1.0, 0.3333, 0.2407], ["H", 0.3333, 1.0, 0.263], ["H", 0.1667, 0.1667, 0.263], ["H", 0.3333, 0.5, 0.263], ["H", 0.5, 0.8333, 0.263], ["H", 0.6667, 0.6667, 0.263], ["H", 0.6667, 0.1667, 0.263], ["H", 0.8333, 0.5, 0.263], ["H", 0.0, 0.8333, 0.263], ["H", 1.0, 0.3333, 0.263], ["O", 0.0097, 0.2017, 0.697], ["Al", 0.2131, 0.0514, 0.8359], ["Al", 0.3811, 0.8771, 0.7262], ["O", 0.682, 0.9761, 0.6846], ["O", 0.8983, 0.798, 0.9091], ["O", 0.4832, 0.2046, 0.7506], ["O", 0.3057, 0.3557, 0.7035], ["O", 0.9202, 0.1902, 0.8178], ["O", 0.0798, 0.5829, 0.7378], ["O", 0.278, 0.6815, 0.8919], ["O", 0.3927, 0.7849, 0.6963], ["O", 0.332, 0.1746, 0.9625], ["O", 0.6365, 0.2611, 0.8686], ["O", 0.8514, 0.198, 0.9618], ["O", 0.0618, 0.6588, 0.9184], ["O", 0.1017, 0.4475, 0.859], ["Al", 0.0345, 0.1185, 0.7279], ["O", 0.4583, 0.1957, 0.9134], ["O", 0.7315, 0.7701, 0.848], ["Al", 0.3459, 0.0035, 0.6679], ["Al", 0.3261, 0.0168, 0.9429], ["O", 0.2261, 0.8386, 0.6529], ["O", 0.4169, 0.5136, 0.8474], ["Al", 0.7722, 0.8861, 0.752], ["O", 0.2062, 0.3635, 0.8115], ["Al", 0.305, 0.8613, 0.8789], ["Al", 0.678, 0.1316, 0.6707], ["O", 0.038, 0.5789, 0.6529], ["O", 0.1191, 0.282, 0.9621], ["O", 0.8495, 0.5676, 0.7628], ["O", 0.8069, 0.649, 0.652], ["Al", 0.2122, 0.3288, 0.7746], ["O", 0.569, 0.6729, 0.6928], ["Al", 0.1264, 0.9133, 0.7193], ["O", 0.8399, 0.8297, 0.7806], ["O", 0.1466, 0.7464, 0.8587], ["Al", 0.9592, 0.6299, 0.7306], ["Al", 0.6718, 0.3574, 0.6904], ["O", 0.6323, 0.0703, 0.9178], ["O", 0.049, 0.8126, 0.7503], ["Al", 0.3705, 0.2526, 0.7278], ["O", 0.6509, 0.7888, 0.6459], ["O", 0.667, 0.5034, 0.8591], ["O", 0.2768, 0.0136, 0.8709], ["Al", 0.7404, 0.4313, 0.8832], ["O", 0.8642, 0.3602, 0.9217], ["Al", 0.588, 0.6101, 0.8599], ["O", 0.3777, 0.7008, 0.648], ["Al", 0.0577, 0.372, 0.8239], ["O", 0.5074, 0.026, 0.6533], ["Er", 0.3968, 0.6021, 0.7251], ["O", 0.7107, 0.476, 0.9193], ["Al", 0.8514, 0.4292, 0.7831], ["O", 0.5379, 0.6168, 0.8971], ["O", 0.3041, 0.9621, 0.7067], ["O", 0.6884, 0.309, 0.6543], ["O", 0.1742, 0.8676, 0.9608], ["Al", 0.8708, 0.0474, 0.6773], ["O", 0.7852, 0.414, 0.8166], ["Al", 0.648, 0.6442, 0.6629], ["O", 0.1814, 0.0207, 0.9212], ["O", 0.5361, 0.992, 0.7439], ["Al", 0.9, 0.5365, 0.9364], ["O", 0.28, 0.9369, 0.8174], ["Al", 0.7303, 0.2146, 0.9404], ["Al", 0.1711, 0.1638, 0.9447], ["O", 0.4722, 0.0113, 0.964], ["O", 0.7746, 0.0211, 0.7731], ["O", 0.6278, 0.8427, 0.9549], ["Al", 0.2116, 0.6483, 0.9292], ["Er", 0.6883, 0.6859, 0.9305], ["O", 0.1824, 0.0947, 0.7235], ["Al", 0.9281, 0.7381, 0.7799], ["O", 0.5069, 0.3841, 0.8117], ["O", 0.8361, 0.1663, 0.6523], ["O", 0.0025, 0.4072, 0.7878], ["O", 0.0431, 0.2047, 0.7604], ["Al", 0.431, 0.2363, 0.7872], ["O", 0.2833, 0.2333, 0.8588], ["Al", 0.0106, 0.3526, 0.9453], ["Er", 0.8382, 0.9566, 0.8199], ["Al", 0.9296, 0.6274, 0.6727], ["O", 0.0164, 0.9982, 0.9594], ["O", 0.0017, 0.4958, 0.9641], ["O", 0.0263, 0.7581, 0.698], ["Al", 0.286, 0.1531, 0.8928], ["O", 0.5316, 0.9067, 0.8064], ["Er", 0.918, 0.7463, 0.8606], ["Al", 0.5466, 0.3456, 0.9393], ["O", 0.5246, 0.1715, 0.8118], ["Al", 0.0283, 0.8585, 0.9378], ["O", 0.478, 0.9707, 0.8623], ["O", 0.774, 0.265, 0.7631], ["Al", 0.8906, 0.2048, 0.7793], ["O", 0.2665, 0.1667, 0.8051], ["O", 0.8224, 0.5135, 0.701], ["O", 0.3377, 0.1531, 0.654], ["Al", 0.4634, 0.9984, 0.8236], ["O", 0.3574, 0.3238, 0.7607], ["O", 0.0262, 0.9635, 0.8394], ["Al", 0.1605, 0.3549, 0.6853], ["O", 0.2516, 0.2723, 0.9136], ["O", 0.5899, 0.7697, 0.7509], ["O", 0.959, 0.9894, 0.6548], ["Al", 0.3816, 0.3288, 0.6696], ["Al", 0.2315, 0.6745, 0.6696], ["O", 0.8796, 0.6743, 0.9586], ["O", 0.517, 0.4775, 0.6497], ["Al", 0.0848, 0.5812, 0.8779], ["Al", 0.1576, 0.7583, 0.8198], ["O", 0.4998, 0.3197, 0.6973], ["Al", 0.3453, 0.3502, 0.8286], ["O", 0.225, 0.3296, 0.6515], ["O", 0.649, 0.2949, 0.9612], ["O", 0.5348, 0.4824, 0.9577], ["Al", 0.5261, 0.8658, 0.7706], ["O", 0.6695, 0.2084, 0.705], ["O", 0.8844, 0.9564, 0.7208], ["O", 0.1964, 0.645, 0.8038], ["O", 0.3461, 0.7227, 0.9558], ["O", 0.2018, 0.5252, 0.6897], ["Al", 0.6233, 0.3422, 0.8318], ["Al", 0.175, 0.5855, 0.7684], ["Al", 0.5369, 0.1056, 0.8899], ["Er", 0.2938, 0.4669, 0.888], ["O", 0.372, 0.9206, 0.9157], ["O", 0.1508, 0.4682, 0.923], ["O", 0.3441, 0.7543, 0.7542], ["O", 0.911, 0.541, 0.8739], ["Al", 0.6217, 0.1721, 0.7428], ["Al", 0.503, 0.8997, 0.9406], ["O", 0.9877, 0.7245, 0.8133], ["Al", 0.5399, 0.8044, 0.6735], ["O", 0.25, 0.4847, 0.7578]]}, "structure_after_r2scan": {"lattice_angstrom": [[9.567, 5.524, 0.0], [-9.567, 5.524, 0.0], [0.0, 0.0, 45.818]], "sites_fractional": [["Ga", 0.0058, 0.5067, 0.6139], ["Ga", 0.1729, 0.8295, 0.6132], ["Ga", 0.9944, 0.9977, 0.6167], ["Ga", 0.1738, 0.332, 0.6132], ["Ga", 0.344, 0.6696, 0.6094], ["Ga", 0.3308, 0.1615, 0.6122], ["Ga", 0.501, 0.4942, 0.6095], ["Ga", 0.6697, 0.8321, 0.6082], ["Ga", 0.5029, 0.0018, 0.6116], ["Ga", 0.6691, 0.3295, 0.6147], ["Ga", 0.8328, 0.6653, 0.6111], ["Ga", 0.8375, 0.1669, 0.6126], ["N", 0.172, 0.666, 0.5977], ["N", 0.3348, 0.9985, 0.5983], ["N", 0.1638, 0.1607, 0.5992], ["N", 0.3367, 0.4981, 0.5973], ["N", 0.506, 0.8398, 0.5964], ["N", 0.5014, 0.3258, 0.5985], ["N", 0.6679, 0.6615, 0.5962], ["N", 0.8362, 0.0012, 0.5976], ["N", 0.6707, 0.1673, 0.5984], ["N", 0.8348, 0.4976, 0.5995], ["N", 0.0042, 0.8334, 0.6008], ["N", 0.0068, 0.3379, 0.6007], ["Ga", 0.1667, 0.6666, 0.5556], ["Ga", 0.3334, 0.9997, 0.5557], ["Ga", 0.1655, 0.1651, 0.5565], ["Ga", 0.3332, 0.4992, 0.5551], ["Ga", 0.5008, 0.8351, 0.5546], ["Ga", 0.5005, 0.3315, 0.5558], ["Ga", 0.6669, 0.6657, 0.5545], ["Ga", 0.8349, 0.0012, 0.5556], ["Ga", 0.6673, 0.1669, 0.556], ["Ga", 0.8333, 0.499, 0.5563], ["Ga", 0.0012, 0.8347, 0.5569], ["Ga", 0.0014, 0.3346, 0.5568], ["N", 0.0, 0.5, 0.5417], ["N", 0.1667, 0.8333, 0.5417], ["N", 0.0, 0.0, 0.5417], ["N", 0.1667, 0.3333, 0.5417], ["N", 0.3333, 0.6667, 0.5417], ["N", 0.3333, 0.1667, 0.5417], ["N", 0.5, 0.5, 0.5417], ["N", 0.6667, 0.8333, 0.5417], ["N", 0.5, 0.0, 0.5417], ["N", 0.6667, 0.3333, 0.5417], ["N", 0.8333, 0.6667, 0.5417], ["N", 0.8333, 0.1667, 0.5417], ["Ga", 0.0, 0.5, 0.499], ["Ga", 0.1667, 0.8333, 0.499], ["Ga", 0.0, 0.0, 0.499], ["Ga", 0.1667, 0.3333, 0.499], ["Ga", 0.3333, 0.6667, 0.499], ["Ga", 0.3333, 0.1667, 0.499], ["Ga", 0.5, 0.5, 0.499], ["Ga", 0.6667, 0.8333, 0.499], ["Ga", 0.5, 0.0, 0.499], ["Ga", 0.6667, 0.3333, 0.499], ["Ga", 0.8333, 0.6667, 0.499], ["Ga", 0.8333, 0.1667, 0.499], ["N", 0.1667, 0.6667, 0.485], ["N", 0.3333, 1.0, 0.485], ["N", 0.1667, 0.1667, 0.485], ["N", 0.3333, 0.5, 0.485], ["N", 0.5, 0.8333, 0.485], ["N", 0.5, 0.3333, 0.485], ["N", 0.6667, 0.6667, 0.485], ["N", 0.8333, 1.0, 0.485], ["N", 0.6667, 0.1667, 0.485], ["N", 0.8333, 0.5, 0.485], ["N", 0.0, 0.8333, 0.485], ["N", 1.0, 0.3333, 0.485], ["Ga", 0.1667, 0.6667, 0.4423], ["Ga", 0.3333, 1.0, 0.4423], ["Ga", 0.1667, 0.1667, 0.4423], ["Ga", 0.3333, 0.5, 0.4423], ["Ga", 0.5, 0.8333, 0.4423], ["Ga", 0.5, 0.3333, 0.4423], ["Ga", 0.6667, 0.6667, 0.4423], ["Ga", 0.8333, 1.0, 0.4423], ["Ga", 0.6667, 0.1667, 0.4423], ["Ga", 0.8333, 0.5, 0.4423], ["Ga", 0.0, 0.8333, 0.4423], ["Ga", 1.0, 0.3333, 0.4423], ["N", 0.0, 0.5, 0.4283], ["N", 0.1667, 0.8333, 0.4283], ["N", 0.0, 0.0, 0.4283], ["N", 0.1667, 0.3333, 0.4283], ["N", 0.3333, 0.6667, 0.4283], ["N", 0.3333, 0.1667, 0.4283], ["N", 0.5, 0.5, 0.4283], ["N", 0.6667, 0.8333, 0.4283], ["N", 0.5, 0.0, 0.4283], ["N", 0.6667, 0.3333, 0.4283], ["N", 0.8333, 0.6667, 0.4283], ["N", 0.8333, 0.1667, 0.4283], ["Ga", 0.0, 0.5, 0.3856], ["Ga", 0.1667, 0.8333, 0.3856], ["Ga", 0.0, 0.0, 0.3856], ["Ga", 0.1667, 0.3333, 0.3856], ["Ga", 0.3333, 0.6667, 0.3856], ["Ga", 0.3333, 0.1667, 0.3856], ["Ga", 0.5, 0.5, 0.3856], ["Ga", 0.6667, 0.8333, 0.3856], ["Ga", 0.5, 0.0, 0.3856], ["Ga", 0.6667, 0.3333, 0.3856], ["Ga", 0.8333, 0.6667, 0.3856], ["Ga", 0.8333, 0.1667, 0.3856], ["N", 0.1667, 0.6667, 0.3717], ["N", 0.3333, 1.0, 0.3717], ["N", 0.1667, 0.1667, 0.3717], ["N", 0.3333, 0.5, 0.3717], ["N", 0.5, 0.8333, 0.3717], ["N", 0.5, 0.3333, 0.3717], ["N", 0.6667, 0.6667, 0.3717], ["N", 0.8333, 1.0, 0.3717], ["N", 0.6667, 0.1667, 0.3717], ["N", 0.8333, 0.5, 0.3717], ["N", 0.0, 0.8333, 0.3717], ["N", 1.0, 0.3333, 0.3717], ["H", 0.3333, 1.0, 0.3494], ["H", 0.1667, 0.1667, 0.3494], ["H", 0.3333, 0.5, 0.3494], ["H", 0.5, 0.8333, 0.3494], ["H", 0.6667, 0.6667, 0.3494], ["H", 0.6667, 0.1667, 0.3494], ["H", 0.8333, 0.5, 0.3494], ["H", 0.0, 0.8333, 0.3494], ["H", 1.0, 0.3333, 0.3494], ["Ga", 0.9982, 0.5024, 0.0035], ["Ga", 0.1644, 0.8378, 0.0], ["Ga", 0.9969, 0.9992, 0.9997], ["Ga", 0.1614, 0.3304, 0.0008], ["Ga", 0.332, 0.6746, 0.9963], ["Ga", 0.331, 0.1683, 0.0029], ["Ga", 0.5011, 0.4983, 0.9972], ["Ga", 0.6591, 0.8388, 0.9957], ["Ga", 0.4938, 0.0034, 0.0031], ["Ga", 0.663, 0.3289, 0.0015], ["Ga", 0.8368, 0.6675, 0.9987], ["Ga", 0.8351, 0.1695, 0.0014], ["N", 0.1682, 0.6718, 0.0137], ["N", 0.328, 0.0016, 0.0161], ["N", 0.1628, 0.166, 0.0152], ["N", 0.3336, 0.5041, 0.0105], ["N", 0.4964, 0.8344, 0.0134], ["N", 0.4998, 0.3355, 0.0147], ["N", 0.6669, 0.6719, 0.0105], ["N", 0.8286, 0.9982, 0.0127], ["N", 0.6664, 0.1658, 0.0152], ["N", 0.8275, 0.4991, 0.0145], ["N", 0.9967, 0.8333, 0.0145], ["N", 0.9998, 0.3356, 0.0158], ["Ga", 0.1685, 0.6685, 0.0563], ["Ga", 0.3321, 0.9998, 0.0577], ["Ga", 0.1656, 0.1662, 0.0571], ["Ga", 0.3339, 0.5013, 0.0551], ["Ga", 0.4998, 0.8326, 0.056], ["Ga", 0.5002, 0.3342, 0.0569], ["Ga", 0.6671, 0.6681, 0.0548], ["Ga", 0.8321, 0.9987, 0.0558], ["Ga", 0.667, 0.1667, 0.0573], ["Ga", 0.832, 0.5004, 0.0569], ["Ga", 0.9996, 0.8333, 0.0565], ["Ga", 0.0001, 0.3332, 0.0575], ["N", 0.0, 0.5, 0.0707], ["N", 0.1667, 0.8333, 0.0707], ["N", 0.0, 0.0, 0.0707], ["N", 0.1667, 0.3333, 0.0707], ["N", 0.3333, 0.6667, 0.0707], ["N", 0.3333, 0.1667, 0.0707], ["N", 0.5, 0.5, 0.0707], ["N", 0.6667, 0.8333, 0.0707], ["N", 0.5, 0.0, 0.0707], ["N", 0.6667, 0.3333, 0.0707], ["N", 0.8333, 0.6667, 0.0707], ["N", 0.8333, 0.1667, 0.0707], ["Ga", 0.0, 0.5, 0.1134], ["Ga", 0.1667, 0.8333, 0.1134], ["Ga", 0.0, 0.0, 0.1134], ["Ga", 0.1667, 0.3333, 0.1134], ["Ga", 0.3333, 0.6667, 0.1134], ["Ga", 0.3333, 0.1667, 0.1134], ["Ga", 0.5, 0.5, 0.1134], ["Ga", 0.6667, 0.8333, 0.1134], ["Ga", 0.5, 0.0, 0.1134], ["Ga", 0.6667, 0.3333, 0.1134], ["Ga", 0.8333, 0.6667, 0.1134], ["Ga", 0.8333, 0.1667, 0.1134], ["N", 0.1667, 0.6667, 0.1273], ["N", 0.3333, 1.0, 0.1273], ["N", 0.1667, 0.1667, 0.1273], ["N", 0.3333, 0.5, 0.1273], ["N", 0.5, 0.8333, 0.1273], ["N", 0.5, 0.3333, 0.1273], ["N", 0.6667, 0.6667, 0.1273], ["N", 0.8333, 1.0, 0.1273], ["N", 0.6667, 0.1667, 0.1273], ["N", 0.8333, 0.5, 0.1273], ["N", 0.0, 0.8333, 0.1273], ["N", 1.0, 0.3333, 0.1273], ["Ga", 0.1667, 0.6667, 0.1701], ["Ga", 0.3333, 1.0, 0.1701], ["Ga", 0.1667, 0.1667, 0.1701], ["Ga", 0.3333, 0.5, 0.1701], ["Ga", 0.5, 0.8333, 0.1701], ["Ga", 0.5, 0.3333, 0.1701], ["Ga", 0.6667, 0.6667, 0.1701], ["Ga", 0.8333, 1.0, 0.1701], ["Ga", 0.6667, 0.1667, 0.1701], ["Ga", 0.8333, 0.5, 0.1701], ["Ga", 0.0, 0.8333, 0.1701], ["Ga", 1.0, 0.3333, 0.1701], ["N", 0.0, 0.5, 0.184], ["N", 0.1667, 0.8333, 0.184], ["N", 0.0, 0.0, 0.184], ["N", 0.1667, 0.3333, 0.184], ["N", 0.3333, 0.6667, 0.184], ["N", 0.3333, 0.1667, 0.184], ["N", 0.5, 0.5, 0.184], ["N", 0.6667, 0.8333, 0.184], ["N", 0.5, 0.0, 0.184], ["N", 0.6667, 0.3333, 0.184], ["N", 0.8333, 0.6667, 0.184], ["N", 0.8333, 0.1667, 0.184], ["Ga", 0.0, 0.5, 0.2267], ["Ga", 0.1667, 0.8333, 0.2267], ["Ga", 0.0, 0.0, 0.2267], ["Ga", 0.1667, 0.3333, 0.2267], ["Ga", 0.3333, 0.6667, 0.2267], ["Ga", 0.3333, 0.1667, 0.2267], ["Ga", 0.5, 0.5, 0.2267], ["Ga", 0.6667, 0.8333, 0.2267], ["Ga", 0.5, 0.0, 0.2267], ["Ga", 0.6667, 0.3333, 0.2267], ["Ga", 0.8333, 0.6667, 0.2267], ["Ga", 0.8333, 0.1667, 0.2267], ["N", 0.1667, 0.6667, 0.2407], ["N", 0.3333, 1.0, 0.2407], ["N", 0.1667, 0.1667, 0.2407], ["N", 0.3333, 0.5, 0.2407], ["N", 0.5, 0.8333, 0.2407], ["N", 0.5, 0.3333, 0.2407], ["N", 0.6667, 0.6667, 0.2407], ["N", 0.8333, 1.0, 0.2407], ["N", 0.6667, 0.1667, 0.2407], ["N", 0.8333, 0.5, 0.2407], ["N", 0.0, 0.8333, 0.2407], ["N", 1.0, 0.3333, 0.2407], ["H", 0.3333, 1.0, 0.263], ["H", 0.1667, 0.1667, 0.263], ["H", 0.3333, 0.5, 0.263], ["H", 0.5, 0.8333, 0.263], ["H", 0.6667, 0.6667, 0.263], ["H", 0.6667, 0.1667, 0.263], ["H", 0.8333, 0.5, 0.263], ["H", 0.0, 0.8333, 0.263], ["H", 1.0, 0.3333, 0.263], ["O", 0.0035, 0.2004, 0.6973], ["Al", 0.202, 0.0487, 0.8365], ["Al", 0.3753, 0.8772, 0.7258], ["O", 0.675, 0.9736, 0.6847], ["O", 0.8887, 0.7941, 0.909], ["O", 0.4742, 0.2022, 0.7509], ["O", 0.2984, 0.3544, 0.7039], ["O", 0.9111, 0.1824, 0.8185], ["O", 0.0583, 0.5664, 0.7391], ["O", 0.271, 0.6783, 0.8911], ["O", 0.3873, 0.7849, 0.6961], ["O", 0.3267, 0.1741, 0.9625], ["O", 0.6257, 0.2616, 0.8683], ["O", 0.8442, 0.1963, 0.9616], ["O", 0.0567, 0.6553, 0.9181], ["O", 0.0906, 0.4431, 0.8596], ["Al", 0.0247, 0.1154, 0.7283], ["O", 0.4507, 0.1918, 0.9138], ["O", 0.7229, 0.7703, 0.8479], ["Al", 0.3398, 0.003, 0.668], ["Al", 0.32, 0.0162, 0.9424], ["O", 0.2221, 0.8378, 0.6529], ["O", 0.4063, 0.5127, 0.8477], ["Al", 0.7598, 0.8834, 0.7522], ["O", 0.1966, 0.3617, 0.8117], ["Al", 0.2955, 0.8586, 0.8787], ["Al", 0.6719, 0.1295, 0.6711], ["O", 0.0327, 0.5766, 0.653], ["O", 0.1121, 0.2802, 0.9623], ["O", 0.836, 0.5636, 0.7631], ["O", 0.8017, 0.6476, 0.6523], ["Al", 0.202, 0.3282, 0.7746], ["O", 0.5592, 0.668, 0.6932], ["Al", 0.1191, 0.9091, 0.7198], ["O", 0.8301, 0.8275, 0.7804], ["O", 0.1357, 0.7452, 0.859], ["Al", 0.9477, 0.6248, 0.7312], ["Al", 0.6628, 0.3535, 0.6907], ["O", 0.6239, 0.0683, 0.9173], ["O", 0.0387, 0.8067, 0.7506], ["Al", 0.3613, 0.2495, 0.7281], ["O", 0.645, 0.785, 0.6464], ["O", 0.6587, 0.5059, 0.8587], ["O", 0.2697, 0.0143, 0.8712], ["Al", 0.7294, 0.4324, 0.8825], ["O", 0.859, 0.3587, 0.9215], ["Al", 0.5778, 0.6106, 0.8599], ["O", 0.3716, 0.6981, 0.6482], ["Al", 0.0458, 0.3634, 0.8248], ["O", 0.5018, 0.0257, 0.6533], ["Er", 0.3868, 0.6023, 0.7251], ["O", 0.7019, 0.474, 0.919], ["Al", 0.8441, 0.4265, 0.7832], ["O", 0.5286, 0.6138, 0.8974], ["O", 0.2971, 0.961, 0.7066], ["O", 0.6831, 0.307, 0.6546], ["O", 0.1679, 0.8684, 0.9606], ["Al", 0.8643, 0.0442, 0.6781], ["O", 0.7755, 0.4106, 0.8166], ["Al", 0.6418, 0.6409, 0.6638], ["O", 0.1734, 0.0218, 0.9212], ["O", 0.5278, 0.9892, 0.7443], ["Al", 0.8941, 0.5352, 0.9358], ["O", 0.2668, 0.9345, 0.8179], ["Al", 0.7236, 0.2131, 0.9398], ["Al", 0.1658, 0.1642, 0.9447], ["O", 0.4664, 0.009, 0.9638], ["O", 0.7646, 0.0172, 0.7739], ["O", 0.622, 0.839, 0.9548], ["Al", 0.2082, 0.6478, 0.9284], ["Er", 0.6799, 0.6821, 0.9301], ["O", 0.1715, 0.0894, 0.7237], ["Al", 0.916, 0.7338, 0.7801], ["O", 0.4956, 0.3815, 0.8119], ["O", 0.8295, 0.1631, 0.6526], ["O", 0.9932, 0.4018, 0.7891], ["O", 0.0332, 0.2026, 0.7606], ["Al", 0.4183, 0.2325, 0.7874], ["O", 0.2705, 0.2323, 0.8593], ["Al", 0.004, 0.352, 0.9451], ["Er", 0.8336, 0.953, 0.8196], ["Al", 0.9233, 0.6232, 0.6731], ["O", 0.0107, 0.998, 0.9596], ["O", 0.993, 0.4928, 0.9641], ["O", 0.022, 0.753, 0.6984], ["Al", 0.2784, 0.1538, 0.8928], ["O", 0.5141, 0.9009, 0.8061], ["Er", 0.9038, 0.7431, 0.8604], ["Al", 0.539, 0.3438, 0.9393], ["O", 0.5134, 0.1682, 0.8115], ["Al", 0.0198, 0.8586, 0.9376], ["O", 0.4671, 0.9688, 0.8621], ["O", 0.7657, 0.2618, 0.7636], ["Al", 0.8804, 0.2003, 0.7799], ["O", 0.2557, 0.163, 0.8059], ["O", 0.8118, 0.5114, 0.7012], ["O", 0.331, 0.1518, 0.6539], ["Al", 0.45, 0.995, 0.8234], ["O", 0.3438, 0.3167, 0.7611], ["O", 0.0148, 0.9592, 0.8402], ["Al", 0.1537, 0.3551, 0.686], ["O", 0.2501, 0.276, 0.914], ["O", 0.5773, 0.7655, 0.751], ["O", 0.9538, 0.9883, 0.6551], ["Al", 0.3739, 0.3274, 0.6701], ["Al", 0.2273, 0.6744, 0.6699], ["O", 0.8735, 0.6731, 0.9584], ["O", 0.5117, 0.4749, 0.65], ["Al", 0.0741, 0.5792, 0.8777], ["Al", 0.1441, 0.7564, 0.82], ["O", 0.4902, 0.3145, 0.6975], ["Al", 0.3347, 0.3483, 0.829], ["O", 0.2193, 0.3308, 0.652], ["O", 0.6433, 0.2939, 0.961], ["O", 0.5315, 0.4831, 0.9578], ["Al", 0.511, 0.8589, 0.7707], ["O", 0.6603, 0.2046, 0.7053], ["O", 0.8721, 0.9553, 0.7208], ["O", 0.1851, 0.6478, 0.803], ["O", 0.3409, 0.7214, 0.9557], ["O", 0.1964, 0.5262, 0.6906], ["Al", 0.6126, 0.3387, 0.8311], ["Al", 0.164, 0.5816, 0.7684], ["Al", 0.5287, 0.1048, 0.8892], ["Er", 0.2861, 0.4663, 0.888], ["O", 0.3614, 0.915, 0.9158], ["O", 0.1475, 0.4673, 0.9235], ["O", 0.3308, 0.75, 0.7529], ["O", 0.9007, 0.5417, 0.8742], ["Al", 0.6129, 0.1696, 0.7434], ["Al", 0.4969, 0.8983, 0.9402], ["O", 0.9732, 0.7208, 0.8139], ["Al", 0.5342, 0.8016, 0.6739], ["O", 0.2442, 0.4852, 0.758]]}, "definitions": "The barrier for holes is the channel's valence edge less the insulator's, and that for electrons is the insulator's conduction edge less the channel's. By our own rule, the glass's valence edge passes over one filled level for every 20 anions, which in oxides usually puts it 0.2 to 0.7 eV under the highest, and with nitrogen can put it further. Its conduction edge passes over up to as many empty levels that are spread over fewer than ten atoms.", "run_times": ["r²SCAN and HSE06 on the channel's crystal in our DFT code (4 atoms): 11 s on 16 vCPUs (Intel Xeon).", "melt, quench and vibrations of the glass with PET-MAD, 6 runs (120 atoms): 1,157 to 2,822 s each on 4 vCPUs (AMD EPYC, Intel Xeon).", "r²SCAN relaxation of the glass in our DFT code, 6 runs (120 atoms): 134 to 721 s each on 16 vCPUs (AMD EPYC, Intel Xeon).", "levels of the glass in our DFT code, once with HSE06 and twice with dielectric-dependent PBE0, 6 runs (120 atoms): 161 to 387 s each on 16 vCPUs (AMD EPYC, Intel Xeon).", "melt and quench of the insulator on the channel with PET-MAD, 10 runs (302 atoms): 884 to 2,356 s each on 16 vCPUs (AMD EPYC, Intel Xeon).", "r²SCAN relaxation of the stack in our DFT code, 10 runs (392 atoms): 350 to 906 s each on 16 vCPUs (Intel Xeon)."]}